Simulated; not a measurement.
{"material": "amorphous Ta₀.₉Ca₀.₁O₂.₃₅ on SiGe₃", "family": "amorphous insulators on silicon, germanium and other cubic channels", "design": {"channel": "SiGe3", "host": "Ta", "guest": "Ca", "share": 0.1, "nitrogen": 0}, "what": "one periodic stack of amorphous Ta₀.₉Ca₀.₁O₂.₃₅ and SiGe₃(001), with two interfaces", "formula": "Ca4Ta32Ge64O100Si24", "method": "A stack is periodic, with two abrupt interfaces on SiGe₃(001), and has no native oxide, interlayer, hydrogen or fixed charge. The insulator has just enough extra anions to take the electrons of the faces' cut bonds. The channel is an unstrained, ordered cell of eight atoms, and not a random alloy. The insulator was melted and quenched between the faces by the learned potential PET-MAD, with every mass set to 25 u, under restraints that keep the channel whole, its back bonds free of anions, the anions apart and the film unpolarised. Then r²SCAN relaxed it for up to about eight steps at one k-point, with the channel's inner planes held, and lined up the two sides by the potentials at their atoms. The insulator's edges are medians over 6 cells of the glass alone, which PET-MAD quenched and r²SCAN relaxed. They are from PBE0 with 1/ε∞ of exact exchange, in one snapshot of PET-MAD's zero-point and 300 K vibrations. The channel's edges are HSE06's at r²SCAN's lattice, with the valence edge raised as spin–orbit coupling raises r²SCAN's. The code is our DFT code, but for the channel's lattice and spin–orbit shift and the glass's ε∞, which are VASP's.", "check_against_measurements": {"summary": "This method failed its check, against internal photoemission from one group on 12 channels and photoemission from seven groups on silicon. Between channels, a change in the insulator's conduction edge over the channel's valence edge was 0.68 eV off (root mean square), where 0.5 was allowed and predicting no change gives 0.70. A change of insulator was 0.69 eV off for electrons, against 0.64, and 0.87 for holes, against 0.92. Without silica, both were about twice as far off as predicting no change. Against internal photoemission, the conduction edges of insulators other than silica lay 0.5 eV too low on silicon, on average, and 0.5 eV too high on germanium. Barriers for holes were 0.7 eV too high on average, and Al₂O₃'s and HfO₂'s on silicon 0.9 to 2.3 eV too high. Nine of the alloy channels weren't compared, SiGe among them. The channel's gap, which the barrier for electrons subtracts, is unchecked, as are the density, the permittivity and the bonds.", "properties": {}}, "caveats": ["The potential feels no long-range field, and it sets where the ions near the interface end up, and so the interface's dipole. Melting eight pairs again in r²SCAN moved their mean barriers by up to 0.7 eV, and the standard errors leave that out.", "A stack has a gap if r²SCAN gives it over 0.3 eV at its one k-point. The others are averaged in, and the mean is unsound if they are the majority.", "By our own rule, a cell is partly crystallised if its cations' strongest Bragg peak is over half a perfect crystal's. Glassy ones have 0.15 to 0.4 of it, and some lie between.", "The hybrid's gaps of these glasses can miss those of real films by about 2 eV either way. Silica's is 9.9 eV against a measured 8.9 (Afanas'ev and Stesmans, 2000)."], "this_stack": {"electron_barrier_ev": 1.772, "hole_barrier_ev": 3.137, "r2scan_gap_at_one_k_point_ev": 1.168}, "mean_of_all_stacks": {"electron_barrier_ev": 1.217, "hole_barrier_ev": 3.693, "percent_with_a_gap": 100.0}, "partly_crystallised": false, "strongest_bragg_peak_of_the_cations": 0.254, "mean_atom_of_the_channel_faces": {"bonds_to_insulator_anions": 2.062, "bonds_to_insulator_cations": 0.0, "bonds_along_the_face": 0.0, "share_with_under_four_bonds": 0.0}, "largest_force_left_ev_angstrom": 0.11, "quench_ps": 13.8, "structure_from_learned_potential": {"lattice_angstrom": [[11.229, 0.0, 0.0], [0.0, 11.229, 0.0], [0.0, 0.0, 33.955]], "sites_fractional": [["Ge", 0.9765, 0.9915, 0.4097], ["Ge", 0.2669, 0.2754, 0.419], ["Ge", 0.9885, 0.4833, 0.4128], ["Ge", 0.2648, 0.8031, 0.4236], ["Ge", 0.4879, 0.9869, 0.4002], ["Ge", 0.7752, 0.2743, 0.4179], ["Ge", 0.4744, 0.4904, 0.4154], ["Ge", 0.7639, 0.7792, 0.4125], ["Ge", 0.3629, 0.1356, 0.3705], ["Ge", 0.3591, 0.6363, 0.3761], ["Ge", 0.8668, 0.1318, 0.3708], ["Ge", 0.8714, 0.6254, 0.3739], ["Si", 0.1307, 0.3776, 0.3728], ["Si", 0.1264, 0.8808, 0.3726], ["Si", 0.6247, 0.381, 0.3766], ["Si", 0.6301, 0.8725, 0.3657], ["Si", 0.2466, 0.0011, 0.3309], ["Si", 0.2505, 0.5029, 0.3323], ["Si", 0.7501, 0.0033, 0.3296], ["Si", 0.7467, 0.4995, 0.3331], ["Ge", 0.0044, 0.2523, 0.3319], ["Ge", 0.0028, 0.75, 0.3326], ["Ge", 0.505, 0.2548, 0.3326], ["Ge", 0.4968, 0.7432, 0.3312], ["Ge", 0.1264, 0.1236, 0.2894], ["Ge", 0.3736, 0.3764, 0.2894], ["Ge", 0.1264, 0.6236, 0.2894], ["Ge", 0.3736, 0.8764, 0.2894], ["Ge", 0.6264, 0.1236, 0.2894], ["Ge", 0.8736, 0.3764, 0.2894], ["Ge", 0.6264, 0.6236, 0.2894], ["Ge", 0.8736, 0.8764, 0.2894], ["Ge", 0.0014, 0.9986, 0.2471], ["Ge", 0.2486, 0.2514, 0.2471], ["Ge", 0.0014, 0.4986, 0.2471], ["Ge", 0.2486, 0.7514, 0.2471], ["Ge", 0.5014, 0.9986, 0.2471], ["Ge", 0.7486, 0.2514, 0.2471], ["Ge", 0.5014, 0.4986, 0.2471], ["Ge", 0.7486, 0.7514, 0.2471], ["Ge", 0.3736, 0.1236, 0.2058], ["Ge", 0.3736, 0.6236, 0.2058], ["Ge", 0.8736, 0.1236, 0.2058], ["Ge", 0.8736, 0.6236, 0.2058], ["Si", 0.1264, 0.3764, 0.2058], ["Si", 0.1264, 0.8764, 0.2058], ["Si", 0.6264, 0.3764, 0.2058], ["Si", 0.6264, 0.8764, 0.2058], ["Si", 0.2486, 0.9986, 0.1654], ["Si", 0.2486, 0.4986, 0.1654], ["Si", 0.7486, 0.9986, 0.1654], ["Si", 0.7486, 0.4986, 0.1654], ["Ge", 0.0014, 0.2514, 0.1653], ["Ge", 0.0014, 0.7514, 0.1653], ["Ge", 0.5014, 0.2514, 0.1653], ["Ge", 0.5014, 0.7514, 0.1653], ["Ge", 0.1264, 0.1236, 0.124], ["Ge", 0.3736, 0.3764, 0.124], ["Ge", 0.1264, 0.6236, 0.124], ["Ge", 0.3736, 0.8764, 0.124], ["Ge", 0.6264, 0.1236, 0.124], ["Ge", 0.8736, 0.3764, 0.124], ["Ge", 0.6264, 0.6236, 0.124], ["Ge", 0.8736, 0.8764, 0.124], ["Ge", 0.0029, 0.0019, 0.0824], ["Ge", 0.248, 0.2509, 0.0813], ["Ge", 0.0039, 0.5037, 0.0801], ["Ge", 0.2462, 0.7494, 0.0816], ["Ge", 0.5043, 0.9996, 0.082], ["Ge", 0.7509, 0.2473, 0.0824], ["Ge", 0.5043, 0.4969, 0.0811], ["Ge", 0.7481, 0.7507, 0.0801], ["Ge", 0.3722, 0.1182, 0.0419], ["Ge", 0.369, 0.6171, 0.041], ["Ge", 0.8777, 0.1253, 0.0411], ["Ge", 0.8733, 0.625, 0.0374], ["Si", 0.1368, 0.3847, 0.0394], ["Si", 0.1292, 0.8839, 0.0419], ["Si", 0.631, 0.3688, 0.0412], ["Si", 0.6319, 0.8858, 0.0393], ["Si", 0.2697, 0.9814, 0.0005], ["Si", 0.2875, 0.4701, 0.9966], ["Si", 0.774, 0.993, 0.9985], ["Si", 0.7703, 0.4697, 0.0015], ["Ge", 0.9877, 0.2761, 0.0031], ["Ge", 0.9828, 0.7858, 0.0015], ["Ge", 0.4916, 0.2503, 0.001], ["Ge", 0.4737, 0.7744, 0.0067], ["O", 0.154, 0.7756, 0.5365], ["O", 0.3344, 0.046, 0.4993], ["O", 0.8728, 0.3774, 0.9874], ["O", 0.5447, 0.954, 0.9296], ["O", 0.0708, 0.1944, 0.6255], ["O", 0.4259, 0.4202, 0.5974], ["Ta", 0.6965, 0.0435, 0.8303], ["O", 0.1711, 0.5473, 0.5288], ["O", 0.6333, 0.268, 0.8953], ["O", 0.4483, 0.6648, 0.8085], ["O", 0.5151, 0.7099, 0.9598], ["O", 0.768, 0.0706, 0.8844], ["O", 0.673, 0.2578, 0.5455], ["O", 0.0524, 0.6539, 0.7033], ["O", 0.813, 0.2053, 0.6335], ["O", 0.39, 0.5168, 0.7403], ["O", 0.0563, 0.2326, 0.9589], ["O", 0.5584, 0.0539, 0.8629], ["O", 0.4029, 0.885, 0.4317], ["Ta", 0.1407, 0.6519, 0.6557], ["O", 0.4786, 0.5972, 0.5348], ["Ta", 0.8706, 0.7762, 0.8104], ["O", 0.9287, 0.693, 0.8536], ["O", 0.1684, 0.4441, 0.7359], ["O", 0.0919, 0.0099, 0.5328], ["O", 0.0458, 0.1482, 0.8854], ["O", 0.1686, 0.6581, 0.882], ["O", 0.6489, 0.1691, 0.7068], ["O", 0.217, 0.0587, 0.9647], ["O", 0.3809, 0.3752, 0.4361], ["Ca", 0.4884, 0.2309, 0.568], ["O", 0.8709, 0.8924, 0.9867], ["Ta", 0.4917, 0.6311, 0.7554], ["O", 0.5153, 0.6288, 0.6543], ["Ta", 0.5173, 0.8006, 0.9134], ["Ca", 0.4591, 0.3743, 0.9128], ["O", 0.9931, 0.8461, 0.7855], ["Ta", 0.4046, 0.7582, 0.663], ["O", 0.2012, 0.5924, 0.8052], ["O", 0.0981, 0.0458, 0.8195], ["Ta", 0.4468, 0.4708, 0.6471], ["Ta", 0.6625, 0.2408, 0.6577], ["O", 0.035, 0.5386, 0.9215], ["O", 0.2808, 0.1078, 0.6531], ["Ta", 0.1675, 0.9453, 0.8554], ["O", 0.8539, 0.4879, 0.7051], ["Ta", 0.4812, 0.9836, 0.4894], ["O", 0.7502, 0.2108, 0.4654], ["Ta", 0.0196, 0.4565, 0.7042], ["O", 0.2424, 0.7741, 0.6835], ["O", 0.9466, 0.9841, 0.6046], ["O", 0.9118, 0.8154, 0.5568], ["Ta", 0.1579, 0.0501, 0.4839], ["O", 0.0778, 0.0219, 0.6979], ["O", 0.7227, 0.0715, 0.963], ["O", 0.4591, 0.7535, 0.7217], ["Ta", 0.5707, 0.6689, 0.4996], ["O", 0.1857, 0.9105, 0.4579], ["O", 0.6628, 0.2404, 0.8193], ["O", 0.2573, 0.6944, 0.4618], ["O", 0.2555, 0.0466, 0.8887], ["O", 0.385, 0.7713, 0.8838], ["O", 0.9732, 0.4832, 0.7684], ["Ta", 0.0696, 0.8703, 0.5722], ["O", 0.8173, 0.669, 0.7737], ["Ca", 0.0986, 0.8435, 0.7298], ["O", 0.4773, 0.2838, 0.7552], ["Ta", 0.1666, 0.1663, 0.9221], ["Ta", 0.9791, 0.1761, 0.8323], ["O", 0.7116, 0.697, 0.5305], ["O", 0.6947, 0.5222, 0.9643], ["O", 0.275, 0.3578, 0.793], ["Ta", 0.7945, 0.4982, 0.7593], ["O", 0.5465, 0.5661, 0.455], ["O", 0.182, 0.9485, 0.6044], ["Ta", 0.1395, 0.1579, 0.6797], ["O", 0.5135, 0.1993, 0.9523], ["O", 0.8264, 0.4779, 0.8908], ["O", 0.6456, 0.7288, 0.8894], ["O", 0.6022, 0.3962, 0.6592], ["Ta", 0.9341, 0.1421, 0.6008], ["O", 0.7879, 0.9686, 0.5082], ["Ta", 0.121, 0.6512, 0.4925], ["O", 0.7133, 0.7533, 0.461], ["O", 0.3372, 0.5216, 0.8741], ["O", 0.3622, 0.8763, 0.9874], ["O", 0.4965, 0.8207, 0.5019], ["O", 0.4048, 0.0524, 0.5784], ["O", 0.7418, 0.8805, 0.825], ["O", 0.0549, 0.8685, 0.8858], ["O", 0.0277, 0.2923, 0.6958], ["Ta", 0.3066, 0.6655, 0.8416], ["O", 0.5542, 0.0488, 0.4436], ["Ca", 0.3138, 0.6233, 0.5698], ["O", 0.8552, 0.0923, 0.8095], ["O", 0.0782, 0.4917, 0.6528], ["Ta", 0.6278, 0.2193, 0.7621], ["O", 0.8917, 0.1685, 0.5474], ["O", 0.0796, 0.7369, 0.6138], ["O", 0.6055, 0.4895, 0.8844], ["Ta", 0.8285, 0.8057, 0.5093], ["O", 0.014, 0.0681, 0.4535], ["O", 0.7486, 0.3325, 0.7527], ["Ta", 0.1251, 0.4358, 0.7966], ["O", 0.6377, 0.5616, 0.7441], ["O", 0.3959, 0.3765, 0.9862], ["O", 0.0461, 0.2767, 0.796], ["Ta", 0.7233, 0.5839, 0.9128], ["Ta", 0.1809, 0.4867, 0.9001], ["O", 0.9642, 0.7315, 0.4872], ["O", 0.3601, 0.3723, 0.6818], ["O", 0.8486, 0.6945, 0.927], ["Ta", 0.746, 0.1456, 0.516], ["Ta", 0.7257, 0.3686, 0.8575], ["O", 0.0632, 0.5396, 0.4537], ["O", 0.8716, 0.2862, 0.8562], ["O", 0.8848, 0.3789, 0.4324], ["O", 0.2466, 0.3099, 0.9109], ["O", 0.0596, 0.7606, 0.9573], ["O", 0.4494, 0.9188, 0.6621], ["O", 0.2499, 0.5162, 0.9537], ["O", 0.7407, 0.4705, 0.8136], ["O", 0.5581, 0.1708, 0.6269], ["O", 0.5823, 0.0681, 0.5216], ["O", 0.108, 0.4267, 0.8531], ["Ta", 0.3405, 0.9815, 0.6201], ["Ta", 0.6302, 0.1048, 0.9143], ["O", 0.21, 0.2048, 0.4613], ["O", 0.2371, 0.2092, 0.7242], ["O", 0.6245, 0.0571, 0.7783], ["O", 0.2468, 0.8273, 0.8267], ["Ta", 0.008, 0.7044, 0.9068], ["Ta", 0.3222, 0.3457, 0.7378], ["O", 0.872, 0.886, 0.4277], ["O", 0.3591, 0.7974, 0.6096], ["O", 0.2989, 0.5886, 0.6422]]}, "structure_after_r2scan": {"lattice_angstrom": [[11.229, 0.0, 0.0], [0.0, 11.229, 0.0], [0.0, 0.0, 33.955]], "sites_fractional": [["Ge", 0.9722, 0.9895, 0.4087], ["Ge", 0.2645, 0.2733, 0.4169], ["Ge", 0.9848, 0.4796, 0.4107], ["Ge", 0.2632, 0.7998, 0.4209], ["Ge", 0.4859, 0.9852, 0.3996], ["Ge", 0.7719, 0.2723, 0.4155], ["Ge", 0.4727, 0.487, 0.4135], ["Ge", 0.7609, 0.778, 0.4105], ["Ge", 0.3621, 0.1329, 0.3701], ["Ge", 0.3589, 0.6344, 0.3755], ["Ge", 0.8647, 0.1302, 0.37], ["Ge", 0.869, 0.6243, 0.3734], ["Si", 0.129, 0.3771, 0.3718], ["Si", 0.1237, 0.8814, 0.3724], ["Si", 0.6227, 0.3797, 0.3759], ["Si", 0.6275, 0.8728, 0.3652], ["Si", 0.2451, 0.9999, 0.3303], ["Si", 0.2502, 0.5025, 0.3315], ["Si", 0.7488, 0.0019, 0.3287], ["Si", 0.7457, 0.4983, 0.3322], ["Ge", 0.0035, 0.2511, 0.331], ["Ge", 0.0016, 0.7495, 0.3321], ["Ge", 0.5041, 0.2533, 0.3319], ["Ge", 0.4956, 0.7419, 0.3305], ["Ge", 0.1264, 0.1236, 0.2894], ["Ge", 0.3736, 0.3764, 0.2894], ["Ge", 0.1264, 0.6236, 0.2894], ["Ge", 0.3736, 0.8764, 0.2894], ["Ge", 0.6264, 0.1236, 0.2894], ["Ge", 0.8736, 0.3764, 0.2894], ["Ge", 0.6264, 0.6236, 0.2894], ["Ge", 0.8736, 0.8764, 0.2894], ["Ge", 0.0014, 0.9986, 0.2471], ["Ge", 0.2486, 0.2514, 0.2471], ["Ge", 0.0014, 0.4986, 0.2471], ["Ge", 0.2486, 0.7514, 0.2471], ["Ge", 0.5014, 0.9986, 0.2471], ["Ge", 0.7486, 0.2514, 0.2471], ["Ge", 0.5014, 0.4986, 0.2471], ["Ge", 0.7486, 0.7514, 0.2471], ["Ge", 0.3736, 0.1236, 0.2058], ["Ge", 0.3736, 0.6236, 0.2058], ["Ge", 0.8736, 0.1236, 0.2058], ["Ge", 0.8736, 0.6236, 0.2058], ["Si", 0.1264, 0.3764, 0.2058], ["Si", 0.1264, 0.8764, 0.2058], ["Si", 0.6264, 0.3764, 0.2058], ["Si", 0.6264, 0.8764, 0.2058], ["Si", 0.2486, 0.9986, 0.1654], ["Si", 0.2486, 0.4986, 0.1654], ["Si", 0.7486, 0.9986, 0.1654], ["Si", 0.7486, 0.4986, 0.1654], ["Ge", 0.0014, 0.2514, 0.1653], ["Ge", 0.0014, 0.7514, 0.1653], ["Ge", 0.5014, 0.2514, 0.1653], ["Ge", 0.5014, 0.7514, 0.1653], ["Ge", 0.1264, 0.1236, 0.124], ["Ge", 0.3736, 0.3764, 0.124], ["Ge", 0.1264, 0.6236, 0.124], ["Ge", 0.3736, 0.8764, 0.124], ["Ge", 0.6264, 0.1236, 0.124], ["Ge", 0.8736, 0.3764, 0.124], ["Ge", 0.6264, 0.6236, 0.124], ["Ge", 0.8736, 0.8764, 0.124], ["Ge", 0.0021, 0.0021, 0.0825], ["Ge", 0.2481, 0.2507, 0.0815], ["Ge", 0.0036, 0.5036, 0.0801], ["Ge", 0.2458, 0.7489, 0.0816], ["Ge", 0.5038, 0.9996, 0.0821], ["Ge", 0.7504, 0.2477, 0.0825], ["Ge", 0.5029, 0.4973, 0.0811], ["Ge", 0.7477, 0.7502, 0.0801], ["Ge", 0.3714, 0.1181, 0.0415], ["Ge", 0.3674, 0.6163, 0.0399], ["Ge", 0.8754, 0.1238, 0.0405], ["Ge", 0.8719, 0.6235, 0.0366], ["Si", 0.1353, 0.3823, 0.0389], ["Si", 0.1273, 0.8824, 0.0416], ["Si", 0.6298, 0.3692, 0.041], ["Si", 0.6302, 0.8846, 0.0389], ["Si", 0.2685, 0.9798, 0.0007], ["Si", 0.2851, 0.4676, 0.9962], ["Si", 0.7726, 0.9894, 0.9983], ["Si", 0.77, 0.467, 0.0012], ["Ge", 0.9866, 0.2737, 0.003], ["Ge", 0.9814, 0.7841, 0.0015], ["Ge", 0.4913, 0.2509, 0.0011], ["Ge", 0.4727, 0.7738, 0.0065], ["O", 0.152, 0.7681, 0.535], ["O", 0.3307, 0.0431, 0.4973], ["O", 0.8714, 0.3744, 0.9866], ["O", 0.5416, 0.952, 0.9288], ["O", 0.0659, 0.1904, 0.6233], ["O", 0.4227, 0.4101, 0.5953], ["Ta", 0.6944, 0.0398, 0.8292], ["O", 0.1711, 0.5404, 0.526], ["O", 0.6282, 0.2628, 0.893], ["O", 0.4414, 0.6628, 0.807], ["O", 0.5122, 0.7084, 0.9592], ["O", 0.7665, 0.0696, 0.8832], ["O", 0.669, 0.2549, 0.542], ["O", 0.0479, 0.6475, 0.7013], ["O", 0.8066, 0.1926, 0.6316], ["O", 0.3877, 0.51, 0.7397], ["O", 0.0534, 0.2293, 0.9582], ["O", 0.5576, 0.0468, 0.8622], ["O", 0.4016, 0.8811, 0.4302], ["Ta", 0.1364, 0.6446, 0.6534], ["O", 0.4767, 0.5941, 0.534], ["Ta", 0.8692, 0.772, 0.8092], ["O", 0.9254, 0.6894, 0.8525], ["O", 0.1645, 0.4386, 0.7345], ["O", 0.09, 0.0023, 0.5314], ["O", 0.0431, 0.1426, 0.8847], ["O", 0.1638, 0.6538, 0.8809], ["O", 0.6427, 0.16, 0.7053], ["O", 0.2164, 0.0561, 0.9645], ["O", 0.3789, 0.372, 0.4342], ["Ca", 0.4861, 0.2239, 0.5655], ["O", 0.8691, 0.8891, 0.986], ["Ta", 0.4866, 0.6276, 0.7541], ["O", 0.5105, 0.6221, 0.6522], ["Ta", 0.5138, 0.7979, 0.9128], ["Ca", 0.4555, 0.37, 0.9122], ["O", 0.9924, 0.8422, 0.7847], ["Ta", 0.3993, 0.7516, 0.6609], ["O", 0.1965, 0.5885, 0.8043], ["O", 0.097, 0.0449, 0.818], ["Ta", 0.4456, 0.4631, 0.6446], ["Ta", 0.6569, 0.2296, 0.6559], ["O", 0.0307, 0.5358, 0.92], ["O", 0.2773, 0.1043, 0.6507], ["Ta", 0.1634, 0.9443, 0.8545], ["O", 0.8488, 0.4815, 0.7033], ["Ta", 0.4771, 0.9784, 0.4884], ["O", 0.7477, 0.2046, 0.4627], ["Ta", 0.0147, 0.4518, 0.7028], ["O", 0.2364, 0.7677, 0.6809], ["O", 0.9439, 0.9765, 0.6031], ["O", 0.9103, 0.8092, 0.5541], ["Ta", 0.1542, 0.0474, 0.482], ["O", 0.0726, 0.0177, 0.6948], ["O", 0.7225, 0.066, 0.9619], ["O", 0.4517, 0.7471, 0.7196], ["Ta", 0.569, 0.6639, 0.4983], ["O", 0.1829, 0.9097, 0.4556], ["O", 0.6607, 0.2349, 0.8176], ["O", 0.2526, 0.6916, 0.4596], ["O", 0.2528, 0.0422, 0.8882], ["O", 0.3818, 0.7646, 0.8834], ["O", 0.9689, 0.4781, 0.7664], ["Ta", 0.0663, 0.8647, 0.5697], ["O", 0.8165, 0.6647, 0.7724], ["Ca", 0.0893, 0.8388, 0.7271], ["O", 0.4709, 0.2749, 0.7538], ["Ta", 0.1636, 0.1619, 0.9219], ["Ta", 0.9765, 0.1731, 0.8315], ["O", 0.7119, 0.6898, 0.5282], ["O", 0.6941, 0.5174, 0.9635], ["O", 0.2701, 0.352, 0.7915], ["Ta", 0.79, 0.4945, 0.7576], ["O", 0.5429, 0.5618, 0.4539], ["O", 0.1791, 0.9409, 0.6032], ["Ta", 0.1347, 0.1536, 0.6772], ["O", 0.5166, 0.2002, 0.9524], ["O", 0.8225, 0.4753, 0.889], ["O", 0.641, 0.7242, 0.8888], ["O", 0.5988, 0.3867, 0.6566], ["Ta", 0.9297, 0.1344, 0.5987], ["O", 0.7842, 0.9629, 0.5064], ["Ta", 0.1185, 0.6439, 0.49], ["O", 0.7083, 0.7505, 0.4589], ["O", 0.3326, 0.5184, 0.8733], ["O", 0.3617, 0.876, 0.9871], ["O", 0.4936, 0.8153, 0.501], ["O", 0.4002, 0.0449, 0.5758], ["O", 0.7415, 0.8771, 0.8237], ["O", 0.0501, 0.8662, 0.8844], ["O", 0.0244, 0.2873, 0.6944], ["Ta", 0.302, 0.6631, 0.8409], ["O", 0.551, 0.0455, 0.4433], ["Ca", 0.3075, 0.624, 0.5666], ["O", 0.8546, 0.0878, 0.8086], ["O", 0.0754, 0.484, 0.6513], ["Ta", 0.6227, 0.2129, 0.7602], ["O", 0.8867, 0.162, 0.5455], ["O", 0.0754, 0.7289, 0.6115], ["O", 0.6026, 0.4844, 0.8828], ["Ta", 0.8259, 0.8, 0.5065], ["O", 0.0085, 0.065, 0.4528], ["O", 0.7402, 0.3293, 0.7503], ["Ta", 0.122, 0.4317, 0.7953], ["O", 0.6345, 0.5612, 0.7436], ["O", 0.3934, 0.3744, 0.9854], ["O", 0.0409, 0.2737, 0.7947], ["Ta", 0.7197, 0.5798, 0.912], ["Ta", 0.1771, 0.4823, 0.8993], ["O", 0.9619, 0.7252, 0.4847], ["O", 0.3565, 0.3698, 0.6801], ["O", 0.8453, 0.6901, 0.9257], ["Ta", 0.7425, 0.1408, 0.5134], ["Ta", 0.722, 0.3643, 0.8561], ["O", 0.0607, 0.5313, 0.4521], ["O", 0.8682, 0.2827, 0.8554], ["O", 0.8825, 0.3746, 0.4305], ["O", 0.2427, 0.3054, 0.9099], ["O", 0.055, 0.7587, 0.9563], ["O", 0.4439, 0.9128, 0.6604], ["O", 0.2453, 0.5115, 0.9531], ["O", 0.7377, 0.4639, 0.8116], ["O", 0.5524, 0.1594, 0.6251], ["O", 0.5797, 0.0627, 0.5204], ["O", 0.1066, 0.4214, 0.852], ["Ta", 0.3372, 0.9768, 0.6181], ["Ta", 0.6291, 0.1005, 0.9138], ["O", 0.2057, 0.2011, 0.4587], ["O", 0.2336, 0.2048, 0.7215], ["O", 0.6251, 0.0509, 0.777], ["O", 0.2433, 0.8245, 0.8267], ["Ta", 0.0047, 0.7023, 0.906], ["Ta", 0.3181, 0.3408, 0.7363], ["O", 0.8699, 0.882, 0.4271], ["O", 0.3579, 0.7929, 0.6072], ["O", 0.2951, 0.5836, 0.6395]]}, "definitions": "The barrier for holes is the channel's valence edge less the insulator's, and that for electrons is the insulator's conduction edge less the channel's. By our own rule, the glass's valence edge passes over one filled level for every 20 anions, which in oxides usually puts it 0.2 to 0.7 eV under the highest, and with nitrogen can put it further. Its conduction edge passes over up to as many empty levels that are spread over fewer than ten atoms.", "run_times": ["r²SCAN and HSE06 on the channel's crystal in our DFT code (8 atoms): 227 s on 16 vCPUs (AMD EPYC).", "melt, quench and vibrations of the glass with PET-MAD, 6 runs (97 atoms): 1,862 to 2,019 s each on 4 vCPUs (AMD EPYC).", "r²SCAN relaxation of the glass in our DFT code, 6 runs (97 atoms): 222 to 972 s each on 16 vCPUs (Intel Xeon).", "levels of the glass in our DFT code, once with HSE06 and twice with dielectric-dependent PBE0, 6 runs (97 atoms): 283 to 725 s each on 16 vCPUs (Intel Xeon).", "melt and quench of the insulator on the channel with PET-MAD, 10 runs (224 atoms): 659 to 1,259 s each on 16 vCPUs (AMD EPYC, Intel Xeon).", "r²SCAN relaxation of the stack in our DFT code, 10 runs (224 atoms): 256 to 827 s each on 16 vCPUs (AMD EPYC, Intel Xeon)."]}